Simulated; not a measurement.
{"property": "core-level binding energies and their shifts (XPS)", "surface": "aminated monoclinic HfO₂(001), with 3.8 bridging NH₂ and 3.8 bridging OH per nm²", "species": "CO2 (carbon dioxide), adsorbed whole. 1 of its O is bonded to 1 Hf of the surface; its C is bonded to 1 O of the surface. It accepts 1 hydrogen bond.", "structure_from": "r²SCAN+rVV10 in our DFT code relaxed it, after a search with a learned potential. It's the lowest structure found in which the adsorbate stays whole, but the search also met a lower product of a reaction. In that functional it lies at -0.49 eV from the clean slab and the free adsorbate.", "series": ["Core levels after adsorption of oxidants on aminated monoclinic HfO₂(001), with 3.8 bridging NH₂ and 3.8 bridging OH per nm², changing the oxidant", "Core levels after adsorption of CO2 on monoclinic HfO₂(001), changing how the surface is ended"], "slab": "The slab was cut from the bulk crystal, with 4 trilayers, of which the lowest is held. NH₃ was split on it, at places that were sought with the learned potential PET-MAD and ranked in r²SCAN+rVV10. Its back has the same ending, which is held too. Here its cell has 24 H, 8 N, 66 O, 32 Hf and C in all, on 1.06 nm², which makes 0.95 of the added species per nm². The clean face is metastable, as a rearranged form of a slab of 128 atoms lies about 0.5 eV lower in r²SCAN+rVV10.", "definition": "A binding energy is the energy that takes one electron out of that atom's core shell, with the other electrons relaxed and the nuclei held, as in the main line of an X-ray photoelectron spectrum (XPS). It counts from the clean face's vacuum level, with the substrate's own lines held where they are on the clean face, as spectra are aligned in practice. A measured spectrum counts from the sample's Fermi level, and so lies several eV lower, so it's the distances between the lines here, the substrate's included, that compare with one. A shift is this line less the other, so that a positive one is a higher binding energy. Its initial-state part is the change in the depth of the shell's Kohn–Sham level without a hole, and its final-state part is the rest, which is negative where the hole is better screened. Satellites, multiplets and vibrations are left out.", "method": "Plane-wave PAW DFT in VASP 6.6.1, in r²SCAN, HSE06 and PBEsol, all on that one structure, with a cutoff of 450 eV, real-space projectors, Gaussian smearing of 0.05 eV, the Γ point, and the Coulomb kernel cut off across the vacuum. The PAW files are H, N_GW, O, Hf_sv_GW and C. Each energy is the difference of two self-consistent total energies, with and without the hole (ΔSCF). The hole is spherical and has no spin, and the rest of the core is frozen. The runs have no spin. The electron leaves the slab. Our own classical correction turns the thin slab, with a hole in every cell, into a thick solid with one hole. It treats the hole as a charge in a layered dielectric (after Komsa and Pasquarello, Phys. Rev. Lett. 110, 095505, 2013), whose permittivity is the slab's own answer to a field in r²SCAN. With a hole the bands' fillings are held, with few or no empty bands, so VASP's warnings of too few bands and of their order are expected. The energy is minimised until a step gains under 3 meV, or for at most 16 steps (twice, if those still gain over 30), in PBEsol from the ground state's orbitals, and then in each other functional from the last one's. That aims at the state which grows out of the ground state, though where the hole pulls an empty level down, electrons can drift into it. Charges are Bader's, from critic2, and count the hole's own. They're only a rough guide to a shift, since a hole makes its atom's basin swell, and the border between two atoms of one element moves easily. So a species' gain of Bader electrons overstates what the hole draws from the slab, most of all where its atom is bonded to the surface. A bond here is a distance within about 0.4 Å of the sum of two covalent radii.", "scale": "The calculation gives only differences, so each functional is made to match one measured line of each element, which no shift depends on: O 1s at 539.9 eV in H2O gas (as given by Ozaki et al., 2016); C 1s at 290.84 eV in CH4 gas (as given by Wang and Chong, 2025); Hf 4f7/2 at 14.2 eV from the Fermi level in hafnium (as given by the X-Ray Data Booklet), with HSE06 made to match r²SCAN on HfCl4 gas instead. ", "known_errors": "Our lab check was on OH, water and small molecules on oxides, half of them on TiO₂. r²SCAN missed 14 measured shifts between two lines of one element in one sample by 0.30 eV on average, or 11% of their mean size (HSE06 by 0.31 eV and PBEsol by 0.29 eV), and by 1.1 at most, and had the right sign in 14 of the 14 of 0.2 eV or more. It missed 4 distances between lines of unlike elements by 0.34 eV on average, or 0.16% (HSE06 by 0.26 eV and PBEsol by 0.53 eV), and by 0.5 at most. That met our own marks. It had no case like this one, with such a species on this sort of substrate, so these values' errors may be larger. A transition metal's own line in a compound is less sure: r²SCAN missed 6 measured shifts of Ti, Cr, Fe and Co between gases by 0.45 eV on average, or 18% (HSE06 by 0.30 eV). The scale of Hf is set in a metallic crystal, and carries over to other materials less well. On such scales r²SCAN's binding energies of gases were off from measurements by -0.1 to +0.1 eV for Sn, -1.2 to -0.3 eV for Ti, -1.1 to -0.3 eV for Cr, +0.3 to +0.4 eV for Fe and +0.2 to +0.9 eV for Co (at most 0.3%), and no other element was tested. A distance between such a line and another element's has that error too, and shifts between like compounds should be surer. On the molecules by which we chose the PAW files, r²SCAN's shifts differed on average from those of all-electron PySCF, whose whole core relaxes, by 0.03 eV for O (2%; 8 molecules; 0.05 eV in the final-state part alone), 0.05 eV for C (1%; 10 molecules; 0.03 eV in the final-state part alone) and 0.04 eV for Hf (2%; 3 molecules; 0.25 eV in the final-state part alone). In tests on a few insulators and semiconductors, a line moved by 0.03 eV on average and 0.16 at most with the holes twice as far apart, at the same coverage (21 holes, in PBEsol); by 0.03 eV on average and 0.10 at most with a thicker slab (9 holes, in PBEsol); by 0.01 eV on average and 0.08 at most with a finer k-mesh (15 holes, in PBEsol); by 0.03 eV on average and 0.13 at most with a cutoff of 600 eV and exact projectors (9 holes, in r²SCAN). Between our thin slabs of one compound, the distance of the substrate's own lines from each other varies by up to about 0.4 eV (0.7 in SrTiO₃). No shift of a surface species from a free molecule was checked against measurements, and such a one also has the error of the face's vacuum level. The lines are for this coverage, and include the field of the species in the other cells. In three PBEsol tests outside metals, a quarter of the coverage moved a line by 0.14 to 0.37 eV, or 14 to 27% of the species' change to the vacuum level. A line also depends on its structure: bonds 0.02 Å shorter moved one molecule's Hf 4f by 0.22 eV.", "substrate": {"about": "Its own lines are of a hole on one atom near the clean slab's middle, which is only 5 Å under its outermost atoms, moved by their initial-state shifts to the mean of that element's atoms there.", "binding_energy_eV": {"Hf 4f7/2": {"r²SCAN": 20.8, "HSE06": 20.77, "PBEsol": 20.41}, "O 1s": {"r²SCAN": 534.71, "HSE06": 534.7, "PBEsol": 534.81}}, "standard_deviation_of_those_atoms'_levels_in_r²SCAN_eV": {"Hf": 0.02, "O": 0.16}, "electronic_permittivity_in_the_slab's_middle_in_r²SCAN": 4.3, "change_of_the_vacuum_level_from_the_clean_face's_in_r²SCAN_eV": 1.08}, "lines": [{"line": "O 1s", "atom": "O1", "which_is": "O in CO2, bonded to C, and to Hf of the surface", "atoms_like_it_with_itself": 1, "bond_lengths_ang": {"C": [1.28], "surface Hf": [2.18]}, "hydrogen_bonds": ["accepted from N, 2.27 Å from the H"], "height_over_the_clean_face's_outermost_heavy_atom_ang": 0.8, "binding_energy_eV": {"r²SCAN": 535.87, "HSE06": 535.85, "PBEsol": 535.92}, "shifts": [{"from": "the substrate's own line", "eV": {"r²SCAN": 1.16, "HSE06": 1.15, "PBEsol": 1.11}, "initial-state_part_in_r²SCAN_eV": 0.08, "final-state_part_in_r²SCAN_eV": 1.08}, {"from": "free CO2's O bonded to C", "eV": {"r²SCAN": -5.57, "HSE06": -5.58, "PBEsol": -5.51}, "initial-state_part_in_r²SCAN_eV": -2.96, "final-state_part_in_r²SCAN_eV": -2.61}], "in_r²SCAN": {"bader_charge_without_and_with_the_hole_e": [-1.24, -0.71], "species'_gain_of_bader_electrons_with_the_hole": 0.33, "correction_for_the_hole's_images_already_included_eV": 3.26}}, {"line": "C 1s", "atom": "C2", "which_is": "C in CO2, bonded to 2 O, and to O of the surface", "atoms_like_it_with_itself": 1, "bond_lengths_ang": {"O": [1.2, 1.28], "surface O": [1.44]}, "height_over_the_clean_face's_outermost_heavy_atom_ang": 1.0, "doubt": "Its energy was slow to settle, probably as electrons drifted into a level that the hole pulls down. So every functional's value may include some or all of that transfer, and a measured line may be split, or lie higher. ", "binding_energy_eV": {"r²SCAN": 293.59, "HSE06": 293.87, "PBEsol": 293.38}, "shifts": [{"from": "free CO2's C bonded to 2 O", "eV": {"r²SCAN": -4.04, "HSE06": -4.05, "PBEsol": -3.99}, "initial-state_part_in_r²SCAN_eV": -1.37, "final-state_part_in_r²SCAN_eV": -2.67}], "in_r²SCAN": {"bader_charge_without_and_with_the_hole_e": [2.23, 0.95], "species'_gain_of_bader_electrons_with_the_hole": 0.67, "correction_for_the_hole's_images_already_included_eV": 3.31}}, {"line": "O 1s", "atom": "O3", "which_is": "O in CO2, bonded to C", "atoms_like_it_with_itself": 1, "bond_lengths_ang": {"C": [1.2]}, "height_over_the_clean_face's_outermost_heavy_atom_ang": 2.0, "binding_energy_eV": {"r²SCAN": 535.68, "HSE06": 535.66, "PBEsol": 535.7}, "shifts": [{"from": "the substrate's own line", "eV": {"r²SCAN": 0.97, "HSE06": 0.96, "PBEsol": 0.89}, "initial-state_part_in_r²SCAN_eV": -0.43, "final-state_part_in_r²SCAN_eV": 1.4}, {"from": "free CO2's O bonded to C", "eV": {"r²SCAN": -5.76, "HSE06": -5.77, "PBEsol": -5.72}, "initial-state_part_in_r²SCAN_eV": -3.47, "final-state_part_in_r²SCAN_eV": -2.29}], "in_r²SCAN": {"bader_charge_without_and_with_the_hole_e": [-1.21, -0.67], "species'_gain_of_bader_electrons_with_the_hole": 0.31, "correction_for_the_hole's_images_already_included_eV": 3.37}}, {"line": "Hf 4f7/2", "atom": "Hf4", "which_is": "surface Hf bonded to 5 O and N, and to O of the species", "atoms_like_it_with_itself": 1, "bond_lengths_ang": {"O": [2.06, 2.08, 2.11, 2.18, 2.22], "N": [2.23], "species O": [2.18]}, "height_over_the_clean_face's_outermost_heavy_atom_ang": -1.2, "binding_energy_eV": {"r²SCAN": 20.85, "HSE06": 20.85, "PBEsol": 20.46}, "shifts": [{"from": "the substrate's own line", "eV": {"r²SCAN": 0.05, "HSE06": 0.08, "PBEsol": 0.04}, "initial-state_part_in_r²SCAN_eV": -0.1, "final-state_part_in_r²SCAN_eV": 0.15}], "in_r²SCAN": {"bader_charge_without_and_with_the_hole_e": [2.63, 2.75], "correction_for_the_hole's_images_already_included_eV": 3.01}}, {"line": "O 1s", "atom": "O5", "which_is": "surface O bonded to 2 Hf, and to C of the species", "atoms_like_it_with_itself": 1, "bond_lengths_ang": {"Hf": [2.16, 2.18], "species C": [1.44]}, "hydrogen_bonds": ["accepted from O, 1.71 Å from the H"], "height_over_the_clean_face's_outermost_heavy_atom_ang": -0.3, "binding_energy_eV": {"r²SCAN": 536.15, "HSE06": 536.18, "PBEsol": 536.22}, "shifts": [{"from": "the substrate's own line", "eV": {"r²SCAN": 1.44, "HSE06": 1.49, "PBEsol": 1.41}, "initial-state_part_in_r²SCAN_eV": 0.88, "final-state_part_in_r²SCAN_eV": 0.56}], "in_r²SCAN": {"bader_charge_without_and_with_the_hole_e": [-1.24, -0.75], "correction_for_the_hole's_images_already_included_eV": 3.14}}], "agreement_of_the_functionals": {"shifts_whose_sign_they_agree_on": 6, "shifts_whose_sign_they_disagree_on": 0, "other_shifts_within_0.1_eV_of_zero_in_one_or_more": 1, "their_mean_span": "0.06 eV, or 2% of the shifts' mean size"}, "clean_face's_top_atoms'_binding_energies_in_r²SCAN_eV": ["Hf bonded to 5 O and N, 1.3 Å deep: 20.60", "O bonded to H and 2 Hf, 0.9 Å deep: 535.74", "Hf bonded to 6 O and N, 1.6 Å deep: 20.81", "O bonded to 2 Hf, 0.4 Å deep: 534.07", "O bonded to 3 Hf, 1.8 Å deep: 534.58", "O bonded to 4 Hf, 2.9 Å deep: 535.05"], "structure": {"about": "In Å, with z along the outward normal. The atoms with lines are numbered, and the rest of the species and the slab's nearest atoms follow.", "cell_ang": [[10.179, 0.0, 0.0], [0.0, 10.368, 0.0], [0.0, 0.0, 24.0]], "atoms": ["O1 0.00 0.00 0.00", "C2 -1.24 0.28 0.20", "O3 -1.85 0.56 1.19", "Hf4 -0.22 -0.79 -2.02", "O5 -1.92 0.20 -1.06", "H -2.99 -1.12 -1.25", "O 0.92 0.82 -2.62", "O 1.60 -1.75 -1.73", "O -0.82 -2.25 -3.41", "Hf -2.42 1.81 -2.40", "O -1.36 0.27 -3.61", "N -1.12 -2.44 -0.82", "H -0.25 2.17 -0.61", "H 2.19 -1.04 -1.35", "H -1.58 -2.23 0.06", "O -3.56 -1.80 -1.67", "N -1.03 2.76 -0.87", "H -0.39 -3.10 -0.56", "H -1.50 3.00 0.00", "O -4.17 0.80 -2.60", "Hf 0.24 1.39 -4.60", "Hf -2.36 -3.45 -2.37", "Hf -1.97 -1.24 -5.03", "O 3.35 0.21 -1.21"]}, "run_times": ["the ground state of a slab in VASP, in PBEsol and then r²SCAN and then HSE06, with its answer to a field (131 atoms): 2,246 s on 16 vCPUs (AMD EPYC).", "a core hole of a slab in VASP, in PBEsol and then r²SCAN and then HSE06, 5 runs (131 atoms): 1,121 to 1,699 s each on 16 vCPUs (AMD EPYC, Intel Xeon)."]}